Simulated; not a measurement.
{"formula": "AgGaSe2", "space_group": "I-42d", "property": "orbital make-up of the electronic states", "method": {"name": "r²SCAN, with Löwdin's projections of the states", "program": "our DFT code", "known_error": "In our tests on 61 crystals, our DFT code and VASP agreed within 0.05 eV on a centre and 1 point on a share nine times in ten, but another choice of orbitals often changes a share by 10 to 60% of itself, and typically moves a centre by 0.1 eV, or by 0.3 for an early metal's d and 0.7 for a metal's p."}, "notes": ["Our DFT code projects the states on free atoms' orbitals, made orthogonal by Löwdin's method, and our own script averages over energy, so counts and shares are approximate.", "A shell's centre is the mean energy of the middle 80% of its filled states, over all its element's atoms, and its marks are the means around their 10% and 90% points. Its count includes its share of the bonds, so a formally empty shell has one too.", "Energies are from the valence-band top, and states are counted down to −12 eV, or −17 for Ga 4s, Ga 4p and Se 4p. A shell may have gaps between its marks, so its centre is a mean and needn't be a level. Weight in a distant band can pull a mark far out, and the centre too.", "The shares of the highest filled and the lowest empty state are means over any states that are degenerate with them. Those within 0.3 eV can differ, since a flatter band nearby can outweigh that state.", "These states are calculated without spin–orbit coupling, which would split Se 4p.", "The remaining notes are on the crystal's structure and ground state.", "r²SCAN puts Cu's and Ag's filled d levels too high, so such a compound's gap is typically 0.6 to 1.1 eV too narrow, and can close."], "caution": "Some of these results are doubtful; see the notes after them.", "structure": {"cell": {"a": 6.016, "c": 10.995}, "sites": [["Ag", "4a", 0, 0, 0], ["Ga", "4b", 0, 0, 0.5], ["Se", "8d", 0.2823, 0.25, 0.125]], "relaxed_in": "r²SCAN", "starting_structure": "a measured one from the Crystallography Open Database"}, "values": {"filled_shells": {"Ag 4d": {"electrons_per_atom": 9.9, "centre_eV": -3.21, "lower_mark_eV": -4.2, "upper_mark_eV": -1.4}, "Ga 4s": {"electrons_per_atom": 1.0, "centre_eV": -7.52, "lower_mark_eV": -13.7, "upper_mark_eV": -4.2}, "Ga 4p": {"electrons_per_atom": 1.7, "centre_eV": null, "lower_mark_eV": null, "upper_mark_eV": -1.8}, "Se 4p": {"electrons_per_atom": 4.6, "centre_eV": -2.92, "lower_mark_eV": -5.7, "upper_mark_eV": -0.7}}, "shares_within_0.3_eV_of_the_valence_band_top_percent": {"Se 4p": 71, "Ag 4d": 24, "Ga 4p": 2, "the rest": 3}, "shares_within_0.3_eV_of_the_conduction_band_bottom_percent": {"Ga 4s": 26, "Se 4p": 18, "Ag 4d": 1, "the rest": 54}, "shares_of_the_highest_filled_state_percent": {"Se 4p": 75, "Ag 4d": 22, "the rest": 2}, "shares_of_the_lowest_empty_state_percent": {"Ga 4s": 28, "Se 4p": 9, "the rest": 63}}, "ground_state": {"method": "r²SCAN", "program": "our DFT code", "energy_above_hull_meV_per_atom": 0, "magnetic_order": "none"}, "notes_on_the_results": {"notes": ["Part of Ga 4p lies far down, among the s bands, which pull its lower mark down to −13.2 eV, and can pull its centre too, which comes out at −5.87 eV, so neither is given as a value.", "At the conduction-band bottom the band is so light that few k-points lie near it, so the shares within 0.3 eV of it may be off by 10 points.", "The rest of the states lies in shells that aren't named, such as most elements' outer s, or in no orbital, as between the atoms. At the conduction-band bottom it is so large that the named shells are a poor description. Most metals' empty p shells aren't projected on, so their neighbours' counts and shares take in part of that weight."]}, "run_times": {"this_property": ["Our DFT code, r²SCAN single point with density of states (8 atoms, 6×6×6 k-mesh, 11×11×11 k-mesh for the density of states): 22 s on 16 vCPUs (Intel Xeon)."]}}